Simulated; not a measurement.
{"formula": "FrAgCu2Cl4", "space_group": "I222", "property": "refractive index and optical absorption", "method": {"name": "r²SCAN+rVV10 by independent particles, moved to HSE06's gap, without excitons, local fields, phonons or spin–orbit coupling", "program": "dft", "known_error": "In our tests on 54 crystals with direct gaps over 1.2 eV, it missed the refractive index measured below the gap by 3% on average, while Abbe numbers were about a quarter too high, and absorption near the edge was often only half the measured."}, "notes": ["The onsets share the error of HSE06's gap. In our tests on 80 compounds of Cu or Ag, HSE06 missed the measured gap by 0.35 eV on average, and was usually too narrow.", "The remaining notes are on the crystal's structure and ground state.", "Nearly all the compounds of Fr from which the hull is built are copies of like elements' compounds, so a missing competing phase is likelier than usual.", "r²SCAN binds monovalent Cu in halides too weakly against divalent Cu and the metal, by 0.3 to 0.5 eV for each Cu atom in our tests against measurement. So it makes the real CuCl, CuBr and CuI unstable, and halides with less Cu too stable.", "r²SCAN+rVV10 puts Cu's and Ag's filled d levels too high, so such a compound's gap is typically 1 to 2 eV too narrow, and can close."], "values": {"refractive_index_at_long_wavelengths": 1.78, "electronic_permittivity": 3.17, "refractive_index_at_589_nm": 1.82, "refractive_index_at_589_nm_by_polarisation": {"along a": 1.82, "along b": 1.8, "along c": 1.83}, "birefringence_at_long_wavelengths": 0.022, "birefringence_at_589_nm": 0.027, "abbe_number": 30, "onset_of_direct_absorption_at_1_per_μm_eV": 4.38, "onset_above_band_gap_eV": 0.82, "onset_of_direct_absorption_at_10_per_μm_eV": 4.87, "direct_absorption_at_589_nm_per_μm": 0, "efficiency_of_an_ideal_solar_cell_0.5_μm_thick_by_direct_absorption_percent": 0.0}, "structure": {"cell": {"a": 6.297, "b": 8.328, "c": 8.712}, "sites": [["Fr", "2a", 0, 0, 0], ["Ag", "2c", 0, 0, 0.5], ["Cu", "4j", 0, 0.5, 0.1493], ["Cl", "8k", 0.2493, 0.3306, 0.8264]], "relaxed_in": "r²SCAN+rVV10", "starting_structure": "a guess, made by putting other elements into another crystal's structure, with its cell estimated from like compounds, by learned potentials and a fit to DFT's volumes"}, "ground_state": {"method": "r²SCAN+rVV10", "program": "dft", "energy_above_hull_meV_per_atom": 61, "magnetic_order": "none"}, "notes_on_the_results": {"notes": ["Every transition is moved up by 1.33 eV, which makes the least direct gap 4.12 eV, as in HSE06. The band gap in HSE06 is 3.56 eV, and without phonons nothing is absorbed between the two.", "The transition across r²SCAN+rVV10's least direct gap, at Γ, is weak: its Kane energy 2|p|²/m is 0.04 eV, as a mean over polarisations (0.00 along a, 0.00 along b and 0.12 along c). The first transition at that point whose mean Kane energy is 1 eV or more lies 1.41 eV higher.", "Some polarisation reaches 1 per μm at 4.25 eV, and at 4.52 eV all of them do, a spread of 0.27 eV. By axis, it is first reached at 4.46 eV along a, 4.52 eV along b and 4.25 eV along c.", "Up to 11 eV, the mean ε₂, smoothed by 0.1 eV, has 5 peaks, of which the lowest in energy and the most prominent are 2.0 at 5.1 eV, 2.0 at 5.6 eV, 2.6 at 7.7 eV and 3.6 at 9.7 eV."]}, "run_times": {"this_property": ["HSE06 single point with band energies (8 atoms, 45 k-points, bands at 5 k-points): 35 s on 16 vCPUs (Intel Xeon).", "r²SCAN+rVV10 single point with independent-particle optics, 2 runs (8 atoms, 96 k-points): 90 s (1 k-point for the optics, 18 empty bands) and 9.9 min (41 empty bands, k·p interpolation between the k-points) on 4 vCPUs (Intel Xeon).", "Together these used 55 vCPU-minutes."]}}